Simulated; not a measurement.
{"formula": "BaSr3Ca3", "space_group": "R-3", "property": "electric field gradients and quadrupole couplings", "method": {"name": "r²SCAN", "program": "dft", "known_error": "In our tests on 74 crystals, none a known magnet or with a U, 83 quadrupole couplings lay typically 10% from the measured ones, but small ones can be far off, and in four salts with nearly degenerate d orbitals Fe's Mössbauer splittings were mostly 1.6 to 3 times too large."}, "notes": ["The gradients are those of the magnetic state, whose order, uneven filling of the orbitals or slight distortion can give a site a gradient or an asymmetry that the structure's symmetry forbids."], "caution": "Some of these results are doubtful; see the notes after them.", "values": {"sites": null}, "structure": {"cell": {"a": 11.054, "c": 20.712}, "sites": [["Ba", "6c", 0, 0, 0.2413], ["Sr", "18f", 0.0398, 0.2382, 0.4163], ["Ca", "18f", 0.0475, 0.2325, 0.9201]], "relaxed_in": "r²SCAN", "starting_structure": "a calculated one from the Alexandria database"}, "ground_state": {"method": "r²SCAN", "program": "dft", "energy_above_hull_meV_per_atom": 30, "magnetic_order": "ferromagnetic", "kind_of_order_is_decided_in_this_method": false}, "notes_on_the_results": {"notes": ["The gradients are for atoms at rest. Vzz is the tensor's principal value of largest size, in 10²¹ V/m², and η its asymmetry. C_Q is the size of eQVzz/h, for ¹³⁷Ba, which has spin 3/2 and Q = +236 mb (Stone, IAEA, INDC(NDS)-0833, 2021). None is given as a value, since a gradient at Ba didn't settle.", "The gradient at Ba didn't settle, since its Vzz of about −1.62 changes by 0.87 on a coarser mesh of k-points.", "Vzz at other sites: Sr +1.40, Ca +0.37 (with η = 0.86, so of unsure sign). Vzz at Sr and Ca is unsure, since it changes much with the k-points.", "At another element's site that isn't called unsure, a coarser mesh of k-points may change the gradient by up to a quarter, or by 0.04 × 10²¹ V/m² where it is small.", "The remaining notes are on the crystal's structure and ground state.", "The magnetic order is undecided, since a rougher run with opposed spins, which are slight within the atomic spheres, ended near or below parallel spins and wasn't followed up. DFT often gives a metal weak moments that the real one lacks, so this one's may not be real."]}, "run_times": {"this_property": ["r²SCAN single point with electric field gradients, 2 runs (14 atoms, spin-polarised): 5.8 min (324 k-points) and 16 min (162 k-points) on 16 vCPUs (AMD EPYC)."]}}